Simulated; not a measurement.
{"material": "CaNi4B", "space_group": "P6/mmm (191)", "method": "Plane-wave PAW DFT in our DFT code, on a perfect, fully ordered crystal, which may really be disordered, or stable only at another pressure or temperature. The main method, r²SCAN, relaxed it at 0 K within its space group, and searched its primitive cell for a lower electronic or magnetic state. Its Fermi surface is in r²SCAN, PBEsol, LAK (the meta-GGA of Lebeda, Aschebrock and Kümmel) and HSE06, all from that structure and any moments, with no further search. Spin–orbit coupling is left out unless it's named. The interpolated bands were cut into sheets at a row of energies, for a thermal mean at 295 K, and Chambers's formula was summed over the electrons' semiclassical orbits on them, without magnetic breakdown. Except in any section on phonons, the scattering isn't calculated. Every state is assumed to have either the same mean free path λ or the same relaxation time, whose size then cancels from the weak-field Hall coefficient. In r²SCAN, PBEsol and LAK the sheets are the program's coarser ones, since the run with the usual ones failed. The Hall tensors for assumed scattering in r²SCAN, PBEsol and LAK, at 295 K, and any bands' parts of them, come instead from further runs, in which our own code summed the weak-field limit of Chambers's formula over the sheets' triangles, with no orbits. Those sheets were cut at the usual accuracy, though in PBEsol and LAK without the program's optional refinement.", "definitions": "The Hall tensor R is that of E = (R B) × J, and is negative for electrons. Its mean is a third of its trace. The Hall density is 1/|eR|, from that mean, and counts the carriers only for a single round pocket. ρλ is the resistivity times an equal path, and its mean is that of the mean conductivity. The Hall mobility is the size of the mean R over the mean resistivity, so in an anisotropic metal it mixes directions. It's left out where the anisotropy is extreme, or puts it above the mobility for every choice of axes. The ballistic conductance is per area of the named plane. x lies along a, y in the plane of a and b, and z at right angles to both.", "tests": "Our tests, as shares of a Hall tensor's largest component (or of 0.5e-10 m³/C, if that is more), for assumed scattering: in the main method, finer meshes and sheets moved about 4,000 metals' tensors at 0 K by a median 0.3%, about one in 100 by over 10%, and the worst by 56%. Our own sum over the triangles stands in for the orbits where the usual sheets failed, where ρλ differs over tenfold between directions, or where the tensors at 0 and 295 K lie very far apart. In PBEsol, VASP with BoltzTraP2 repeated 131 cells of up to 8 atoms within a median 2.5% for equal paths and 5% for equal times, though a tenth were over about 20% off, and the worst 73%. The finer settings moved the mean transverse magnetoresistance at 100 T nm by a median 0.3% of itself and up to 20%, where it's over 0.001%. HSE06's k-mesh is twice as coarse as the others', and neither it nor the phonons' meshes were tested.", "lab_check": "Our Hall coefficients missed their lab check, which was fixed beforehand for equal paths. In 15 nonmagnetic compounds at room temperature, two of them silicides and none an aluminide, the main method's differed from the measured ones by a median 59%, with one sign wrong, and 5 of 14 elements' signs were wrong too. For equal times the compounds' differed by 57%, with no sign wrong. With the phonons' own scattering they differed by 39%, with no sign wrong, in the 14 that gave a value. Most of the measurements are of films or were read off figures, and three doubtful ones were left out. Other studies of three of our worst misses, which we looked for only afterwards, differ from those used by up to tenfold and lie nearer to ours, so these figures may overstate our errors up to twofold.", "series": ["Crystals in P6/mmm with 2 B, 2+6 Ni and 1+1 X in the primitive cell: Hall coefficients"], "doubts": ["Some of these results are doubtful; see the notes after them."], "with_the_phonons'_scattering": "Its phonons weren't calculated, so its stability is unchecked too.", "Hall_coefficient_at_295_K_for_assumed_scattering_1e-10_m3_C": {"r²SCAN": {"equal_mean_free_paths": {"field along a": -3.0, "field along c": 4.05, "mean": -0.65}, "equal_relaxation_times": {"field along a": -3.68, "field along c": 0.951, "mean": -2.13}}, "PBEsol": {"equal_mean_free_paths": {"field along a": -3.15, "field along c": 3.25, "mean": -1.01}, "equal_relaxation_times": {"field along a": -3.2, "field along c": 1.05, "mean": -1.78}}, "LAK": {"equal_mean_free_paths": {"field along a": -2.49, "field along c": 5.85, "mean": 0.291}, "equal_relaxation_times": {"field along a": -4.32, "field along c": 0.566, "mean": -2.69}}, "HSE06": {"equal_mean_free_paths": {"field along a": -3.24, "field along c": 3.59, "mean": -0.96}, "equal_relaxation_times": {"field along a": -2.87, "field along c": 1.13, "mean": -1.54}}}, "its_mean_for_equal_paths": {"sign": "The methods disagree on its sign.", "range_across_methods_1e-10_m3_C": 1.3, "as_percent_of_their_mean_size": 180.0, "equal_times_give_the_opposite_sign_in": ["LAK"]}, "from_that_mean": {"r²SCAN": {"sign": "as of electrons", "Hall_density_1e22_per_cm3": 9.6, "Hall_density_per_atom": 1.17, "Hall_mobility_for_each_nm_of_path_cm2_V_s": 0.379}, "PBEsol": {"sign": "as of electrons", "Hall_density_1e22_per_cm3": 6.15, "Hall_density_per_atom": 0.751, "Hall_mobility_for_each_nm_of_path_cm2_V_s": 0.592}, "HSE06": {"sign": "as of electrons", "Hall_density_1e22_per_cm3": 6.5, "Hall_density_per_atom": 0.793, "Hall_mobility_for_each_nm_of_path_cm2_V_s": 0.536}}, "by_band_in_r²SCAN_for_equal_paths": {"about": "The bands near the Fermi level, upwards in energy, but for those with next to no part. Two that a screw axis sticks together on a face of the zone count as one.", "bands": [{"percent_of_the_conductivity": 0.0, "part_of_the_mean_Hall_coefficient_1e-10_m3_C": 0.007}, {"percent_of_the_conductivity": 0.7, "part_of_the_mean_Hall_coefficient_1e-10_m3_C": 0.133}, {"percent_of_the_conductivity": 1.6, "part_of_the_mean_Hall_coefficient_1e-10_m3_C": 0.307}, {"percent_of_the_conductivity": 43.4, "part_of_the_mean_Hall_coefficient_1e-10_m3_C": 4.02}, {"percent_of_the_conductivity": 48.8, "part_of_the_mean_Hall_coefficient_1e-10_m3_C": -3.84}, {"percent_of_the_conductivity": 5.5, "part_of_the_mean_Hall_coefficient_1e-10_m3_C": -1.28}]}, "magnetoresistance": {"about": "The rise of the resistivity in a field, in % and to no finer than 0.001, for equal paths. It depends only on the field times the path. A mean is over fields and currents along x, y and z. These values have no lab check.", "transverse_mean": {"r²SCAN": {"100 T nm": 1.6, "1000 T nm": 45.0}, "PBEsol": {"100 T nm": 1.5, "1000 T nm": 44.0}, "LAK": {"100 T nm": 1.9, "1000 T nm": 48.0}, "HSE06": {"100 T nm": 1.1, "1000 T nm": 40.0}}, "longitudinal_mean": {"r²SCAN": {"100 T nm": 0.44, "1000 T nm": 8.6}, "PBEsol": {"100 T nm": 0.42, "1000 T nm": 8.6}, "LAK": {"100 T nm": 0.48, "1000 T nm": 8.4}, "HSE06": {"100 T nm": 0.33, "1000 T nm": 8.5}}, "in_r²SCAN_at_100_T_nm": {"field along x": {"current along x": 0.54, "current along y": 1.4, "current along z": 2.4}, "field along y": {"current along x": 1.4, "current along y": 0.53, "current along z": 2.4}, "field along z": {"current along x": 1.0, "current along y": 1.0, "current along z": 0.26}}}, "Fermi_surface": {"r²SCAN": {"rho_lambda_1e-16_ohm_m2": {"along a": 17.2, "along c": 17.0, "mean": 17.1}, "mean_speed_1e5_m_s": 3.43, "ballistic_conductance_1e15_S_m2": {"(0001)": 0.39, "(10-10)": 0.425, "(11-20)": 0.421, "(10-11)": 0.45}}, "PBEsol": {"rho_lambda_1e-16_ohm_m2": {"along a": 17.0, "along c": 17.4, "mean": 17.1}, "mean_speed_1e5_m_s": 3.36, "ballistic_conductance_1e15_S_m2": {"(0001)": 0.384, "(10-10)": 0.428, "(11-20)": 0.425, "(10-11)": 0.45}}, "LAK": {"rho_lambda_1e-16_ohm_m2": {"along a": 16.2, "along c": 15.0, "mean": 15.8}, "mean_speed_1e5_m_s": 3.16, "ballistic_conductance_1e15_S_m2": {"(0001)": 0.435, "(10-10)": 0.452, "(11-20)": 0.448, "(10-11)": 0.49}}, "HSE06": {"rho_lambda_1e-16_ohm_m2": {"along a": 17.8, "along c": 18.1, "mean": 17.9}, "mean_speed_1e5_m_s": 5.18, "ballistic_conductance_1e15_S_m2": {"(0001)": 0.378, "(10-10)": 0.41, "(11-20)": 0.41, "(10-11)": 0.427}}}, "at_0_K": {"Hall_coefficient_1e-10_m3_C": {"r²SCAN": {"equal_mean_free_paths": {"field along a": -4.77, "field along c": 3.4, "mean": -2.04}, "equal_relaxation_times": {"field along a": -3.91, "field along c": 0.957, "mean": -2.29}}}, "largest_change_of_a_component_with_finer_meshes_and_sheets_in_r²SCAN": {"equal_mean_free_paths": {"1e-10_m3_C": 0.009, "percent_of_the_largest_component": 0.2}, "equal_relaxation_times": {"1e-10_m3_C": 0.013, "percent_of_the_largest_component": 0.3}}}, "copper_calculated_likewise": {"Hall_coefficient_at_295_K_1e-10_m3_C": {"with_the_phonons'_scattering": {"r²SCAN": -0.399, "PBEsol": -0.389, "RPBE": -0.477}, "equal_mean_free_paths": {"r²SCAN": -0.357, "PBEsol": -0.358, "LAK": -0.35, "HSE06": -0.375}, "equal_relaxation_times": {"r²SCAN": -0.452, "PBEsol": -0.453, "LAK": -0.444, "HSE06": -0.472}}, "transverse_magnetoresistance_at_100_T_nm_percent": {"r²SCAN": 0.027, "PBEsol": 0.027, "LAK": 0.027, "HSE06": 0.028}}, "structure_in_r²SCAN": {"conventional_cell": {"lengths_A": [4.995, 4.995, 6.7741], "angles_deg": [90.0, 90.0, 120.0]}, "primitive_vectors_A": [[4.995, 0.0, 0.0], [-2.4975, 4.3258, 0.0], [0.0, 0.0, 6.7741]], "fractional_sites": [["Ca", 0.0, 0.0, 0.0], ["Ca", 0.0, 0.0, 0.5], ["Ni", 0.3333, 0.6667, 0.0], ["Ni", 0.6667, 0.3333, 0.0], ["Ni", 0.5, 0.0, 0.2945], ["Ni", 0.0, 0.5, 0.2945], ["Ni", 0.5, 0.5, 0.2945], ["Ni", 0.0, 0.5, 0.7055], ["Ni", 0.5, 0.0, 0.7055], ["Ni", 0.5, 0.5, 0.7055], ["B", 0.3333, 0.6667, 0.5], ["B", 0.6667, 0.3333, 0.5]]}, "notes_on_the_results": {"doubts": ["In HSE06 the program warned of a possible lower state, with a gap or unpaired spins, though true metals can get that warning too. None was searched for.", "In r²SCAN its bands' parts of the mean Hall coefficient for equal paths nearly cancel, so unequal scattering could change even its sign."]}, "run_times": ["r²SCAN relaxation of the crystal, with a search for lower electronic states, in our DFT code (12 atoms): 146 s on 32 vCPUs (Intel Xeon).", "r²SCAN Fermi sheets at 295 K, with their orbits in a magnetic field, in our DFT code, in which at least one calculation stopped for want of memory: 83 s on 16 vCPUs (Intel Xeon).", "r²SCAN Fermi sheets at 295 K, with their orbits in a magnetic field, in our DFT code (12 atoms): 85 s on 16 vCPUs (AMD EPYC 9R45).", "r²SCAN Fermi sheets at 0 K, with their orbits in a magnetic field, in our DFT code, 2 runs (12 atoms): 22 to 127 s each on 16 vCPUs (AMD EPYC, Intel Xeon).", "PBEsol Fermi sheets at 295 K, with their orbits in a magnetic field, in our DFT code, in which at least one calculation stopped for want of memory: 31 s on 16 vCPUs (AMD EPYC 9R45).", "PBEsol Fermi sheets at 295 K, with their orbits in a magnetic field, in our DFT code (12 atoms): 59 s on 16 vCPUs (Intel Xeon).", "LAK Fermi sheets at 295 K, with their orbits in a magnetic field, in our DFT code, in which at least one calculation stopped for want of memory: 87 s on 16 vCPUs (AMD EPYC).", "LAK Fermi sheets at 295 K, with their orbits in a magnetic field, in our DFT code (12 atoms): 91 s on 16 vCPUs (Intel Xeon).", "HSE06 Fermi sheets at 295 K, with their orbits in a magnetic field, in our DFT code (12 atoms): 204 s on 16 vCPUs (AMD EPYC 9R45).", "r²SCAN Fermi sheets at 295 K, for the sum over their triangles, in our DFT code (12 atoms): 170 s on 16 vCPUs (AMD EPYC).", "PBEsol Fermi sheets at 295 K, for the sum over their triangles, in our DFT code (12 atoms): 50 s on 16 vCPUs (AMD EPYC).", "LAK Fermi sheets at 295 K, for the sum over their triangles, in our DFT code, in which at least one calculation stopped for want of memory: 87 s on 16 vCPUs (AMD EPYC).", "LAK Fermi sheets at 295 K, for the sum over their triangles, in our DFT code (12 atoms): 225 s on 32 vCPUs (Intel Xeon)."]}